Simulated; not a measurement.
{"formula": "Mg2CdBr6", "space_group": "P-31m", "property": "relaxed structure and formation energy", "method": {"name": "r²SCAN+rVV10", "program": "dft", "known_error": "On layered crystals in our tests, it missed measured formation enthalpies by 0.08 eV per atom and volumes by 1.9% on average. Its competing phases and elements may have used any of our builds. Put on one zero, their energies agreed within 0.13 meV per atom in nine of ten, but about one magnetic run in fifty ended in another state."}, "notes": ["A learned potential took the relaxation's first steps, and DFT finished it. No distortion of lower symmetry was looked for, except any that an order of spins or orbitals brings, so the crystal may be unstable against one.", "The hull is built from a list of measured and predicted phases of these elements, in the same method. Most of those were relaxed by a learned potential and then loosely by DFT, which in a few left the potential's cell as it was.", "The formation energy is relative to hcp Mg, hcp Cd and solid Br₂.", "Our list of phases has no other structure of this formula, so none was compared.", "The gap of a halide in r²SCAN+rVV10 is typically 25 to 35% too narrow, by our tests."], "values": {"formation_energy_eV_per_atom": -1.485, "energy_above_hull_meV_per_atom": 5, "cohesive_energy_eV_per_atom": 3.02, "band_gap_eV": 4.05, "gap_is_direct": false, "least_direct_gap_eV": 4.11, "density_g_per_cm3": 4.33, "volume_Å3_per_atom": 27.3, "magnetic_order": "none", "dimensions_of_bonding": 2, "is_polar": false, "nearest_neighbours_Å": {"Mg–Br": 2.68, "Cd–Br": 2.77}, "neighbours": {"Mg": "6 Br at 2.68 Å [MgBr₆ octahedron]", "Cd": "6 Br at 2.77 Å [CdBr₆ octahedron]", "Br": "2 Mg at 2.68 Å and 1 Cd at 2.77 Å"}, "shortest_distances_of_other_pairs_Å": {"Mg–Mg": 3.88, "Mg–Cd": 3.88}, "lowest_mixture_of_other_formulas": [{"formula": "MgBr2", "space_group": "P-3m1", "share_of_atoms": 0.667, "formation_energy_eV_per_atom": -1.71, "structure_is_from": "the Materials Project"}, {"formula": "CdBr2", "space_group": "P6_3mc", "share_of_atoms": 0.333, "formation_energy_eV_per_atom": -1.048, "structure_is_from": "the Materials Project"}], "energy_above_that_mixture_meV_per_atom": 5}, "structure": {"cell": {"a": 6.722, "c": 6.279}, "sites": [["Mg", "2c", "1/3", "2/3", 0], ["Cd", "1a", 0, 0, 0], ["Br", "6k", 0.3442, 0, 0.2426]], "relaxed_in": "r²SCAN+rVV10", "before_relaxation": {"source": "a calculated one from the Alexandria database", "space_group": "P-31m", "cell": {"a": 6.824, "c": 6.937}, "sites": [["Mg", "2c", "1/3", "2/3", 0], ["Cd", "1a", 0, 0, 0], ["Br", "6k", 0.3454, 0, 0.2209]]}}, "notes_on_the_results": {"notes": ["Through its 6 Br, Mg shares edges with 3 Mg and 3 Cd. Through its 6 Br, Cd shares edges with 6 Mg.", "The strongest bonds, judged by their lengths, form layers, and the shortest contact between those is Br–Br at 3.85 Å.", "No moments survive from a start with parallel spins.", "The band gap is indirect, from M to Γ. The least direct gap lies at Γ."]}, "run_times": {"relaxation_and_ground_state": ["The learned potential PET-MAD, first guess at the structure, which DFT may not use (9 atoms): 11 s on 4 vCPUs (Intel Xeon).", "r²SCAN+rVV10 single point (9 atoms, 4×4×4 k-mesh, spin-polarised): 8 s on 4 vCPUs (AMD EPYC).", "r²SCAN+rVV10 relaxation (9 atoms, 4×4×4 k-mesh, 7 steps): 14 s on 4 vCPUs (Intel Xeon).", "r²SCAN+rVV10 relaxation (9 atoms, 192 k-points, 2 steps): 8 s on 16 vCPUs (AMD EPYC).", "r²SCAN+rVV10 single point with band energies, 2 runs (9 atoms, 4×4×4 k-mesh): 9 s (bands at 22 k-points) and 11 s (bands at 48 k-points) on 4 vCPUs (AMD EPYC).", "Together these used 5.7 vCPU-minutes."]}}